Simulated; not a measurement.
{"formula": "TmOsB4", "space_group": "Pbam", "property": "electric field gradients and quadrupole couplings", "method": {"name": "r²SCAN", "program": "our DFT code", "known_error": "These runs use's own PAW data, which differ from the ground state's."}, "notes": ["The gradients are for atoms at rest. Vzz is the tensor's principal value of largest size. A coupling is the size of eQVzz/h, for the isotope's tabulated quadrupole moment Q (Stone, IAEA, INDC(NDS)-0833, 2021). A site's number counts its element's sites in the structure's order.", "Spin–orbit coupling is left out, which can move the gradients at and beside Os. In our tests it moved some heavy elements' by next to nothing, and Bi's in Bi₂Se₃ by over half.", "We haven't compared a gradient at Os with measurement, so the known error doesn't cover it.", "In our tests on five metals of lanthanides with 4f in the core, each relaxed in both codes, our DFT code's and VASP's gradients at atoms other than the lanthanide and Pt differed by up to a quarter, and small ones and their asymmetries by more.", "Any hyperfine field from the 4f moments of Tm is left out.", "The remaining notes are on the crystal's structure and ground state.", "Tm is calculated as trivalent, with its 4f electrons held in the core, so their moment and levels are left out. Its PAW file is pslibrary's, regenerated with an added f projector that was set by agreement with VASP.", "The ground state's values with spin–orbit coupling are our DFT code's without it, plus the changes that VASP finds in r²SCAN, since our DFT code can't add it with our PAW files that hold 4f electrons in the core."], "caution": "Some of these results are doubtful; see the notes after them.", "structure": {"cell": {"a": 5.911, "b": 11.434, "c": 3.539}, "sites": [["Tm", "4g", 0.1286, 0.1501, 0], ["Os", "4g", 0.142, 0.4061, 0], ["B", "4h", 0.0242, 0.692, 0.5], ["B", "4h", 0.1129, 0.5472, 0.5], ["B", "4h", 0.1357, 0.9703, 0.5], ["B", "4h", 0.2091, 0.814, 0.5]], "relaxed_in": "r²SCAN", "starting_structure": "a calculated one from the Materials Project"}, "values": {"sites": {"Tm": {"Vzz_1e21_V_per_m2": null}, "Os": {"Vzz_1e21_V_per_m2": 6.57, "asymmetry": 0.6, "Vzz_axis": "along c", "isotope": "189Os", "quadrupole_coupling_size_MHz": 137, "highest_NQR_line_MHz": 72.3}, "B1": {"Vzz_1e21_V_per_m2": -0.82, "asymmetry": 0.2, "isotope": "11B", "quadrupole_coupling_size_MHz": 0.809, "highest_NQR_line_MHz": 0.407}, "B2": {"Vzz_1e21_V_per_m2": 1.01, "asymmetry": 0.35, "isotope": "11B", "quadrupole_coupling_size_MHz": 0.991, "highest_NQR_line_MHz": 0.506}, "B3": {"Vzz_1e21_V_per_m2": -0.87, "asymmetry": 0.4, "isotope": "11B", "quadrupole_coupling_size_MHz": 0.855, "highest_NQR_line_MHz": 0.439}, "B4": {"Vzz_1e21_V_per_m2": -0.72, "asymmetry": 0.87, "isotope": "11B", "quadrupole_coupling_size_MHz": 0.707, "highest_NQR_line_MHz": 0.395}}}, "ground_state": {"method": "r²SCAN", "program": "our DFT code", "energy_above_hull_meV_per_atom": 0, "magnetic_order_without_4f_moments": "none"}, "notes_on_the_results": {"notes": ["In 10²¹ V/m², Vzz comes out as +8.24 (asymmetry 0.38) at Tm. That isn't given as a value, since the 4f electrons are frozen as a round shell, which leaves out their own gradient.", "By Löwdin's projections in our DFT code, Os's d orbitals hold 6.79 electrons, and dxy + dx²−y² − (dxz + dyz)/2 − dz² is +0.26, with z along the axis of Vzz. These counts move charge from anions to cations, so they compare only between sites with like neighbours, and to about 0.03 electron. A positive imbalance makes Vzz more positive, but uneven p orbitals, which aren't counted, often outweigh it.", "At B1, B2, B3 and B4, a coarser mesh of k-points may change the gradient by up to a quarter, or by 0.04 × 10²¹ V/m² where it is small.", "Where the asymmetry is near 1, Vzz's sign and axis say little."]}, "run_times": {"this_property": ["Our DFT code, r²SCAN single point with electric field gradients (24 atoms, 810 k-points): 2.9 min on 4 vCPUs (Intel Xeon).", "Our DFT code, r²SCAN single point with electric field gradients on a coarser k-mesh as a check (24 atoms, 360 k-points): 36 s on 4 vCPUs (Intel Xeon).", "Our DFT code, r²SCAN single point (24 atoms, 360 k-points): 16 s on 16 vCPUs (AMD EPYC).", "Together these used 18 vCPU-minutes."]}}